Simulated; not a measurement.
{"formula": "NiPd6Au2", "space_group": "C2/m", "property": "magnetocrystalline anisotropy and orbital moments", "method": {"name": "r²SCAN with spin–orbit coupling, in the projected form, by second variation, summed by tetrahedra", "program": "dft", "known_error": "On 20 ferromagnetic metals in our tests, given their measured structures and orders, it had the measured easy direction for 16 and the anisotropy constant within a factor of two for 10, but another order can reverse its sign. r²SCAN has no unique form for spins that can tilt. On 60 random magnets with small cells, in the DFT code but with smearing, older PAW data and coarser k-meshes, the spin–orbit part in its multicollinear form, which we trust less, differed from the projected form's by a median of 21%, and had the other sign for 6. In the projected form, second variation came within 10% of self-consistent runs for 56 of the 58 of those that had both."}, "notes": ["The anisotropy field is 2K/M, the magnetic hardness is √(K/μ₀M²), and the bound on the energy product is for a coercivity as large as that field.", "The anisotropy is for 0 K, and includes the dipolar energy. We haven't tested the orbital moments against measurements.", "An element's sites are numbered as they come in the structure.", "The remaining notes are on the crystal's structure and ground state.", "r²SCAN can give a metal moments that are too large, or that the real one lacks, and can choose the wrong order."], "caution": "Some of these results are doubtful; see the notes after them.", "values": {"anisotropy_constant_MJ_per_m3": 0.22, "anisotropy_energy_meV_per_magnetic_atom": 0.18, "easy_axis": "[−0.31 0 1]", "hard_axis": "[1 0 0.64]", "direction_is_clear_of_the_k_point_error": true, "anisotropy_field_T": 2.5, "magnetic_hardness_parameter": 2.36, "bound_on_the_energy_product_kJ_per_m3": 10, "spin_magnetisation_T": 0.22, "orbital_moments_μB": {"spins along [−0.31 0 1]": {"Ni": 0.078, "Pd1": 0.02, "Pd2": 0.035, "Pd3": 0.018, "Au": 0.009}, "spins along b": {"Ni": 0.079, "Pd1": 0.021, "Pd2": 0.033, "Pd3": 0.026, "Au": 0.011}}}, "structure": {"cell": {"a": 8.841, "b": 3.942, "c": 8.317, "beta": 109.47}, "sites": [["Ni", "2a", 0, 0, 0], ["Pd", "4i", 0.0061, 0, 0.6815], ["Pd", "4i", 0.3261, 0, 0.1067], ["Pd", "4i", 0.3456, 0, 0.7918], ["Au", "4i", 0.3324, 0, 0.4419]], "relaxed_in": "r²SCAN", "starting_structure": "a calculated one from the Alexandria database"}, "ground_state": {"method": "r²SCAN", "program": "dft", "energy_above_hull_meV_per_atom": 21, "magnetic_order": "ferromagnetic"}, "notes_on_the_results": {"notes": ["Spin–orbit coupling is added to the collinear state by second variation. In r²SCAN the spin moments within atomic spheres are Ni 1.33, Pd1 0.19, Pd2 0.28, Pd3 0.20 μB.", "The easiest direction is [−0.31 0 1]. Spins along b cost 0.184 meV per magnetic atom more, and along [1 0 0.64], the hardest, 0.847. The barrier between the first two is K = 0.216 MJ/m³, to within about 0.100 from the k-points and how they are summed.", "In meV per magnetic atom, the energy along b less that along [−0.31 0 1] is made of +0.019 from spin–orbit coupling in second variation with smearing, +0.170 from removing the smearing and −0.005 from the dipolar fields between the atoms (without a sample's shape). Half the change in each element's spin–orbit energy is Ni +0.003, Pd −0.070, Au +0.105. That splits what two elements cause together equally between them, and would add up to the first part if second order were exact. Here the shares add up to +0.037, which is far from it, so they are at best a rough guide to which element causes the anisotropy.", "Orbital moments are means over a site's atoms, projected on orthogonalised (Löwdin) atomic orbitals, in second variation, and positive where parallel to the atom's spin.", "The elements' parts nearly cancel, so second variation may be far off a self-consistent result.", "The dipolar part is summed over the spin density of the run without spin–orbit coupling. It leaves out each atom's field on itself, taking an atom to be all the points that lie nearest to it.", "In its projected form, r²SCAN sees the spin density only along the direction that is being tested, so a tilt of the spins away from that direction has no exchange field.", "The finest k-mesh has 8,100 points. The directions' energies are summed on it by tetrahedra, which have no smearing but converge more slowly with the k-mesh. The density, the spin and orbital moments and the elements' shares have a Gaussian smearing of 0.1 eV. The PAW data and the cutoff, of 528 eV, are the defaults of the DFT code."]}, "run_times": {"this_property": ["r²SCAN single point (9 atoms, 300 k-points, spin-polarised): 30 s on 8 vCPUs (Intel Xeon).", "NumPy and SciPy, dipolar sum over the spin density: 3 s on 8 vCPUs (Intel Xeon).", "r²SCAN single point with force-theorem magnetic anisotropy, continued from the converged state, 2 runs (9 atoms, 300 k-points, spin-polarised): 3.6 min (2,400-point k-mesh for the non-self-consistent bands) and 8.3 min (8,100-point k-mesh for the non-self-consistent bands) on 8 vCPUs (Intel Xeon).", "Together these used 99 vCPU-minutes."]}}